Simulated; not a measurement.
{"formula": "Co2MnGa", "space_group": "Fm-3m", "property": "vacancy", "of": {"defect": "Ga vacancy", "ends_as": "Co on Ga's site beside a vacancy of Co", "charge": 0}, "method": {"name": "r²SCAN supercell, relaxed in a fixed cell", "program": "dft", "known_error": "In 25 pure metals the vacancy's energy was 0.3 eV from the measured one on average and up to 1.1 eV off; no alloy or metallic compound was checked, and of magnetic compounds only two oxides, whose O vacancies were 0.3 and 0.9 eV too high."}, "notes": ["Those differ slightly, which adds to the error of any difference between the runs, and can by itself fail a check.", "It is in a ferromagnetic supercell of 64 atoms that repeats every 9.8 Å.", "In the compound the chemical potential of Ga is at most its element's, and wherever it is lower, the vacancy costs less by as much.", "The remaining notes are on the crystal's structure and ground state.", "r²SCAN puts the magnetic metals Cr, Fe and Co too low in energy beside many of their compounds, so one that has been made can seem unstable, most of all where that element is among its competing phases.", "r²SCAN can give a metal moments that are too large, or that the real one lacks, and can choose the wrong order."], "values": {"formation_energy_with_its_atom_put_in_its_element_eV": 1.85, "the_same_with_no_atom_moved_eV": 4.46, "element_as": "α-Ga (space group Cmce)", "change_of_net_moment_muB": 6.5}, "structure": {"cell": {"a": 5.677}, "sites": [["Co", "8c", 0.25, 0.25, 0.25], ["Mn", "4a", 0, 0, 0], ["Ga", "4b", 0.5, 0.5, 0.5]], "relaxed_in": "r²SCAN", "starting_structure": "a calculated one from the Materials Project"}, "ground_state": {"method": "r²SCAN", "program": "dft", "energy_above_hull_meV_per_atom": 1, "magnetic_order": "ferromagnetic"}, "notes_on_the_results": {"notes": ["Relaxing moves the nearest atoms: 8 Co by 0.05 to 2.42 Å inwards; 6 Mn by 0.01 Å outwards on average. One Co atom moves into the empty site and leaves its own, so the defect is an antisite beside a vacancy of Co. The distances that shorten by 0.4 Å or more, to under 3.6 Å, are 3 Co–Co from 2.84 to 2.39 Å, 3 Co–Co from 4.01 to 2.41 Å, 1 Co–Co from 4.92 to 2.42 Å and 3 Co–Mn from 4.71 to 2.89 Å.", "A learned potential (PET-OMat) gave DFT its first guess. It also pushed the atoms around this vacancy to look for other minima, and the lowest that it reached in that way led DFT to the form that counts. Such a search can miss a still lower one. Also relaxed: the same site from its first guess, 1.87 eV higher (its largest move is Co's 0.16 Å)."]}, "run_times": {"this_property": ["The learned potential PET-OMat, relaxations of a supercell with a vacancy (63 atoms, 1 defect position): 35 s on 16 vCPUs (AMD EPYC).", "r²SCAN relaxation in a fixed cell, 3 runs (3×3×3 k-mesh, spin-polarised): from 55 s to 2.0 min (both of those: 63 atoms, 5 steps) on 16 vCPUs (AMD EPYC), summing to 4.5 min.", "r²SCAN single point, 2 runs (4 atoms, spin-polarised): 6 s (432 k-points) and 11 s (3,456 k-points) on 4 vCPUs (AMD EPYC).", "r²SCAN single point (63 atoms, 6×6×6 k-mesh, spin-polarised): 5.8 min on 16 vCPUs (AMD EPYC).", "r²SCAN single point (63 atoms, 3×3×3 k-mesh, spin-polarised): 21 min on 32 vCPUs (Intel Xeon).", "Together these used 14 vCPU-hours.", "Its runs, timed or not, include those on the perfect crystal, but not any shared ones behind its element's energy."]}}